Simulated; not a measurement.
{"formula": "CaTi4O8", "space_group": "P-1", "property": "pair of antisites", "of": {"defect": "Ca and Ti on each other's sites", "charge": 0}, "method": {"name": "r²SCAN+U (U = 1.4 eV on Ti) supercell, relaxed in a fixed cell", "program": "dft", "known_error": "It wasn't checked against measurement; in our tests larger cells changed it by up to 0.52 eV, and may change it by more where the two atoms aren't neighbours or leave their sites."}, "notes": ["Two nearby atoms of unlike elements, from among Ca and Ti, were exchanged in an antiferromagnetic supercell of 104 atoms that repeats every 12.0 Å, and all atoms were relaxed in the fixed cell.", "Only the neutral defect was calculated, though in a crystal with a gap a charged one may cost less.", "An element's sites are numbered in the order in which the structure lists them.", "The remaining notes are on the crystal's structure and ground state.", "r²SCAN+U can choose the wrong magnetic order, or give one to a crystal that really has none.", "A U can give moments to a compound with one d electron that really has none, as it does the metal SrVO₃, and VO₂, whose ions really pair.", "With a U, an order of the d orbitals can distort a crystal far more than it really does."], "caution": "Some of these results are doubtful; see the notes after them.", "values": {"energy_to_exchange_two_nearby_atoms_eV": 1.83}, "structure": {"cell": {"a": 5.997, "b": 6.018, "c": 6.263, "alpha": 61.53, "beta": 77.96, "gamma": 60.61}, "sites": [["Ca", "1a", 0, 0, 0], ["Ti", "2i", 0.0105, 0.7138, 0.5636], ["Ti", "2i", 0.4983, 0.2478, 0.5059], ["O", "2i", 0.1543, 0.3153, 0.695], ["O", "2i", 0.1563, 0.8399, 0.6918], ["O", "2i", 0.303, 0.6902, 0.3324], ["O", "2i", 0.32, 0.1929, 0.3149]], "relaxed_in": "r²SCAN+U (U = 1.4 eV on Ti)", "starting_structure": "a calculated one from the Alexandria database"}, "ground_state": {"method": "r²SCAN+U", "program": "dft", "energy_above_hull_meV_per_atom": 76, "magnetic_order": "antiferromagnetic"}, "notes_on_the_results": {"notes": ["Those differ slightly, which adds to the error of any difference between the runs, and can by itself fail a check.", "The cheapest pair is Ca–Ti2 (4.06 Å), whose exchange takes 1.83 eV.", "The mean distance to the atoms that were nearest to each site goes from 2.38 to 2.15 Å with Ti on Ca's site (6 O, which end at 1.98 to 2.25 Å) and from 2.06 to 2.28 Å with Ca on Ti2's site (6 O, which end at 2.19 to 2.38 Å). The distances that shorten by 0.4 Å or more, to under 3.6 Å, are 1 O–Ti from 2.38 to 1.98 Å, 1 Ca–O from 3.86 to 3.34 Å, 2 O–O from 3.85 to 3.28 Å, 2 O–O from 3.85 to 3.34 Å and 1 O–O from 3.84 to 3.44 Å.", "The exchanged atoms' moments: Ti −0.7 μB, against −0.6 on its own site. Each is counted in a sphere whose size follows the atom's shortest bond, so part of a change can come from that. The crystal's gap in r²SCAN+U is 0.86 eV, and the swap leaves no level deep in it, and no free electrons or holes.", "With a U, electrons can settle in several states. Those beside the swap weren't fully searched, and no start moved an electron between atoms, so a lower state may have been missed.", "A learned potential (PET-OMat) gave DFT its first guesses, and found no other low minimum by pushing the atoms around this pair, leaving aside any in which it goes back. Also relaxed: another Ca–Ti2 (4.06 Å), at the same energy; Ca–Ti2 (3.99 Å), 0.03 eV higher; another Ca–Ti2 (3.99 Å), 0.03 eV higher; Ca–Ti2 (4.18 Å), 0.13 eV higher; another Ca–Ti2 (4.18 Å), 0.26 eV higher; Ca–Ti2 (4.10 Å), 0.36 eV higher; another Ca–Ti2 (4.10 Å), 0.36 eV higher. Further pairs were relaxed only with that potential, which can't rule out Ca–Ti1 (3.10 Å) and another Ca–Ti1 (3.10 Å).", "The remaining notes are on the crystal's structure and ground state.", "The crystal's relaxation began in space group C2/m with 13 atoms in the primitive cell, and didn't keep that symmetry.", "Against the structure on which the magnetic orders were first compared, the lowest one's relaxation shifts atoms by up to 0.07 Å."]}, "run_times": {"this_property": ["The learned potential PET-OMat, relaxations of a supercell with an antisite pair (104 atoms, 10 defect positions): 2.3 min on 16 vCPUs (AMD EPYC).", "r²SCAN+U relaxation in a fixed cell, 12 runs (104 atoms, 8 k-points, spin-polarised): from 3.4 min (5 steps) to 22 min (20 steps) on 16 vCPUs (AMD EPYC), summing to 2.1 h.", "r²SCAN+U single point, 20 runs (spin-polarised): from 20 s (26 atoms, 32 k-points) to 4.6 min (104 atoms, 8 k-points) on 16 vCPUs (AMD EPYC), summing to 71 min.", "r²SCAN+U relaxation in a fixed cell (104 atoms, 8 k-points, spin-polarised, 13 steps): 1.7 h on 16 vCPUs (AMD EPYC).", "Together these used 81 vCPU-hours.", "Its runs, timed or not, include those on the perfect crystal."]}}